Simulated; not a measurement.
{"formula": "Ti4V2In3N3", "space_group": "C2/c", "property": "magnetic ground state among collinear orders", "method": {"name": "r²SCAN", "program": "dft", "known_error": "On metals of V to Ni other than oxides and halides in our tests, it told rightly whether a magnet has a net moment or is an antiferromagnet in 82 of 96, made strong magnets' net moments 14% too large on average, and gave moments to 13 of 22 that have no magnetic order. Its competing phases and elements may have used any of our builds. Put on one zero, their energies agreed within 0.13 meV per atom in nine of ten, but about one magnetic run in fifty ended in another state."}, "notes": ["The moments are spins alone, and a site's is that within a sphere whose radius is about 0.4 of its atom's shortest bond.", "A label such as Ti1 counts that element's sites, in the structure's order.", "Plain r²SCAN's moments in the antiferromagnetic metals that we tested were about right where the measured ones are large, but 1 to 2 μB too high where those are about 2 μB or less. Plain r²SCAN also gives moments, small or large, to many metals that have no magnetic order."], "caution": "Some of these results are doubtful; see the notes after them.", "structure": {"cell": {"a": 9.172, "b": 5.291, "c": 14.15, "beta": 102.49}, "sites": [["Ti", "8f", 0.1098, 0.0864, 0.0792], ["Ti", "8f", 0.2251, 0.0807, 0.4207], ["V", "8f", 0.0554, 0.4183, 0.9227], ["In", "4e", 0, 0.909, 0.25], ["In", "8f", 0.1634, 0.4191, 0.2505], ["N", "4c", 0.25, 0.25, 0], ["N", "8f", 0.0843, 0.2485, 0.4998]], "relaxed_in": "r²SCAN", "starting_structure": "a calculated one from the Open Quantum Materials Database"}, "values": {"magnetic_order": "antiferromagnetic", "kind_of_order_is_decided_in_this_method": true, "net_moment_μB_per_formula_unit": 0.0, "site_moments_μB": {"Ti1": [0.12, -0.12], "Ti2": [0.06, -0.06], "V": [1.01, -1.01]}, "list_of_orders": [{"order": "the ground state's order (spins opposed in none of the V–V pairs at 2.71 Å, all at 4.22 Å and none at 4.75 Å)", "energy_meV_per_magnetic_atom": -16.0}, {"order": "spins opposed in none of the V–V pairs at 2.71 Å, all at 4.22 Å and all at 4.75 Å", "energy_meV_per_magnetic_atom": -7.6}, {"order": "parallel spins", "energy_meV_per_magnetic_atom": 0}, {"order": "spins opposed in all of the V–V pairs at 2.71 Å, all at 4.22 Å and none at 4.75 Å", "energy_meV_per_magnetic_atom": 1.1}]}, "ground_state": {"method": "r²SCAN", "program": "dft", "energy_above_hull_meV_per_atom": 50}, "notes_on_the_results": {"notes": ["By their coarse meshes of k-points, the list's energies can be several meV off.", "Spins are parallel out to 2.74 Å, and opposed in all of the V–V pairs at 4.16 Å and in none at 4.77 Å. The spins form (100) layers 1.0 to 3.5 Å apart, two up and two down. The pairs that N bridges at over 140° are V–N–V at 4.16 Å (180°), all opposed.", "This is the lowest state found from 12 collinear starts. The list's distances and energies, per V, are from rougher runs with fewer k-points, on the structure relaxed from parallel spins. With the two compared states relaxed and with the full k-points, this state lies 22 meV per V below parallel spins. The list leaves out further states, from +8.6 up."]}}